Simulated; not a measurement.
{"property": "adsorption energy", "adsorbate": "AlMe3", "adsorbate_name": "trimethylaluminium", "adsorbate_formula": "C3H9Al", "surface": "bare NiAl(110)", "series": ["Adsorption of the methylaluminium chlorides on bare NiAl(110), changing the number of Cl", "Adsorption of compounds of Al on bare NiAl(110), changing the ligands", "Adsorption of the compounds MMe3 on bare NiAl(110), changing the central atom M", "Adsorption of AlMe3 on bare silicides and aluminides, changing the compound"], "definition": "The energy of the slab with one adsorbate, less those of the relaxed clean slab and the free adsorbate, so that a negative one means binding. It has no zero-point, thermal or spin–orbit term.", "method": "Plane-wave PAW DFT, with a dipole correction and Gaussian smearing of 0.2 eV, extrapolated to none. r²SCAN+rVV10 relaxed the slabs at a cutoff of 570 eV with a shifted 2×2 mesh, and their energies are single points with a Γ-centred 3×3 mesh. rev-vdW-DF2 and vdW-DF2 each relaxed the lowest structure and its references again, with no search of its own (so a looser form may be lower in it) and with the slab scaled to its own lattice, at 510 eV (570 for vdW-DF2). The free adsorbate is in a box, at Γ with 0.01 eV of smearing, relaxed from a conformer that the learned potential OrbMol chose. The DFT code's cutoffs are the middle of a smooth edge, and its single points have its search for lower electronic states. The slab's runs have no spin.", "slab": "The slab was cut from the bulk crystal, with 4 atomic layers. The lowest 2 are held at the bulk's places. Its cell has 32 Ni and 32 Al, and one adsorbate on one side, which is 1.08 per nm².", "search": "The learned potential PET-MAD with D3 and another learned potential proposed poses from 240 starts and 48 further moves. DFT took a few steps in 10 trials, and went on to relax 4. The search was for the whole molecule, and didn't look for its reactions, whose products may lie much lower. Starts were put in contact, so a barrier may lie between the gas and a structure here.", "known_errors": "Against 16 measured energies of NH₃ and small organic molecules on Cu, Ag, Au and Pt, r²SCAN+rVV10 failed our check. It missed them by 0.22 eV on average (31% of their mean), always binding too strongly, and changes between like cases by 0.22 eV (42%). The other methods' errors in the energies were 11% in rev-vdW-DF2, 34% in vdW-DF2 and 55% in RPBE (4 cases). None of those adsorbates had Al. Against the RPA on its own structures, on Cu, Ru, Mo and TiN, r²SCAN+rVV10 bound molecules more strongly by 0.42 eV on average (44%, in 38 cases), and atoms and radicals by 0.45 eV (12%, in 17). rev-vdW-DF2 did so by 21% and 13%. In 70 random cases, two searches that were at least as thorough as this one differed by over 0.05 eV in five (by up to 1.2 eV, or about 50%), and in a sixth only one of them found a minimum with the molecule whole. So a lower structure is missed in a few per cent or more. In 25 cases, 1.3 to 2 times the area moved the energy by 0.02 eV on average (1%), and 0.19 at most. On ten metallic faces two more held layers moved CO's and O's energies by 0.06 eV on average (2%), and by 0.13 at most.", "notes": ["The energies count from a single molecule, but its vapour can be largely dimers or larger clusters, from which it would bind less strongly."], "adsorption_energy_eV": {"r²SCAN+rVV10": -1.06, "rev-vdW-DF2": -0.9, "vdW-DF2": -0.45}, "agreement": "The 3 functionals agree on the sign. They span 0.61 eV, or 58% of r²SCAN+rVV10's value.", "the_same_from_half_of_Al2Me6_eV": {"r²SCAN+rVV10": -0.5, "rev-vdW-DF2": -0.46, "vdW-DF2": -0.23}, "log10_of_the_desorption_rate_per_s": {"about": "Only an estimate, which takes the binding energy for the barrier. Its prefactor of 1e16 per second is assumed, and could be off by two or three powers of ten. Each 0.1 eV of error in the energy is about another, and r²SCAN+rVV10 mostly binds too strongly, so the true rate is probably higher, and may lie outside the range. A reaction may come first.", "150 °C": {"r²SCAN+rVV10": 3, "range_over_the_functionals": [3, 11]}, "300 °C": {"r²SCAN+rVV10": 7, "range_over_the_functionals": [7, 12]}}, "in_r²SCAN+rVV10": {"geometry": {"about": "A bond here is a distance within 0.4 Å of the sum of two covalent radii, or 0.3 Å with H.", "binding": "Its Al is bonded to 1 Al and 2 Ni of the surface; 1 of its C is bonded to 1 Al of the surface.", "bonds_to_the_surface": {"adsorbate Al (which had bonds to 3 C) to surface Ni": {"ang": [2.61, 2.81], "bond_index_ICOBI": [0.2, 0.12]}, "adsorbate C (which had bonds to 1 Al and 3 H) to surface Al": {"ang": [2.18], "bond_index_ICOBI": [0.45]}, "adsorbate Al (which had bonds to 3 C) to surface Al": {"ang": [2.7], "bond_index_ICOBI": [0.3]}}, "height_of_its_lowest_Al_over_the_outermost_Al_and_Ni_ang": 2.26, "its_most_changed_bonds_free_and_adsorbed_ang": {"Al–C": [[1.953, 2.188], [1.953, 1.983], [1.953, 1.978]]}, "angles_free_and_adsorbed_deg": {"at its bonded Al": [[120.0, 120.0, 120.0], [100.1, 105.4, 111.9]]}, "largest_move_in_the_slab_but_for_H_ang": {"Al": 0.29}, "shortest_distance_to_its_periodic_images_ang": 4.76}, "parts_of_the_energy_eV": {"straining_the_slab": 0.19, "straining_the_adsorbate": 1.48, "between_its_periodic_images_without_the_slab": 0.0, "joining_the_two_in_those_shapes": -2.73}, "rVV10's_term_within_the_whole_eV": -0.42, "bader_charges_e": {"net_on_the_adsorbate's_atoms": -0.12, "at_its_closest_bonds_before_and_after": {"adsorbate C (which had bonds to 1 Al and 3 H)": [-0.75, -0.9], "surface Al": [1.51, 1.85], "adsorbate Al (which had bonds to 3 C)": [2.35, 2.23], "surface Ni": [-1.81, -2.04]}}, "dipole_of_the_free_adsorbate_debye": 0.0, "work_function_clean_and_covered_eV": [4.87, 4.7], "d_band_centre_of_the_clean_site_from_the_fermi_level_eV": {"Ni": -1.65}, "other_relaxed_structures": [{"binding": "Its Al is bonded to 1 Al and 1 Ni of the surface; 1 of its C is bonded to 1 Al of the surface.", "closest_bonds": ["adsorbate Al (which had bonds to 3 C) to surface Ni, 2.56 Å", "adsorbate C (which had bonds to 1 Al and 3 H) to surface Al, 2.18 Å"], "energy_from_the_same_zero_eV": -1.06}, {"binding": "Its Al is bonded to 2 Ni of the surface; 1 of its C is bonded to 1 Ni of the surface.", "closest_bonds": ["adsorbate Al (which had bonds to 3 C) to surface Ni, 2.53 Å", "adsorbate C (which had bonds to 1 Al and 3 H) to surface Ni, 2.09 Å"], "energy_from_the_same_zero_eV": -1.05}], "structure": {"about": "In Å, from the slab's nearest atom, with z along the outward normal.", "cell_ang": [[11.43, 0.0, 0.0], [-5.715, 8.082, 0.0], [0.0, 0.0, 27.0]], "adsorbate": ["Al -0.20 1.92 1.89", "C 0.01 -0.23 2.17", "H 0.31 0.27 3.11", "H 0.80 -0.99 2.05", "H -0.92 -0.75 2.37", "C -1.88 2.24 2.89", "H -1.68 1.98 3.94", "H -2.74 1.65 2.55", "H -2.17 3.29 2.86", "C 1.36 2.73 2.80", "H 1.37 3.83 2.71", "H 1.27 2.50 3.87", "H 2.34 2.38 2.47"], "nearest_atoms_of_the_slab": ["Al 0.00 0.00 0.00", "Ni -1.35 2.10 -0.45", "Ni 1.36 2.09 -0.45", "Ni 1.46 -1.97 -0.51", "Al -0.01 4.15 -0.31", "Ni -1.45 -1.97 -0.50", "Al -2.86 0.08 -0.32", "Al 2.86 4.10 -0.30", "Al 2.87 0.07 -0.31", "Al -2.85 4.10 -0.29", "Ni -4.30 2.09 -0.48", "Ni 4.29 2.09 -0.48", "Al 0.00 -3.97 -0.29"]}}, "as_the_other_functionals_relaxed_it": {"rev-vdW-DF2": {"lattice_longer_by_percent": 0.8, "bond_from_its_Al_to_Ni_ang": 2.67}, "vdW-DF2": {"lattice_longer_by_percent": 2.8, "binding": "No atom of it is within bonding distance of the surface, and it has no ordinary hydrogen bond.", "distance_from_its_Al_to_Ni_ang": 3.76}}, "orbital_levels_from_the_vacuum_eV": {"about": "An empty level within 1.2 eV of the vacuum is left out.", "r²SCAN+rVV10": {"free_adsorbate": {"highest_filled": -6.51}}}, "runs_below": "They are those on the slab with its adsorbate, and any that ran out of memory. The references' had like inputs, and are left out with their warnings. The first steps were stopped after six on purpose, which the DFT code can call a failure.", "run_times": ["relaxations with a learned potential, and not DFT (77 atoms): 36 s on one shared H100.", "search for poses with the learned potential PET-MAD-S 1.6.0 and D3 (77 atoms): 1,077 s on 16 vCPUs (AMD EPYC).", "r²SCAN+rVV10 first steps from several poses in the DFT code, 3 runs (77 atoms): 339 to 684 s each on 8 vCPUs (AMD EPYC).", "r²SCAN+rVV10 relaxation, 4 runs (77 atoms): 54 to 488 s each on 8 vCPUs (AMD EPYC).", "r²SCAN+rVV10 single point, 3 runs (77 atoms): 278 to 525 s each on 8 vCPUs (AMD EPYC).", "rev-vdW-DF2 relaxation (77 atoms): 349 s on 8 vCPUs (AMD EPYC).", "rev-vdW-DF2 single point (77 atoms): 59 s on 8 vCPUs (AMD EPYC).", "vdW-DF2 relaxation (77 atoms): 472 s on 8 vCPUs (AMD EPYC).", "vdW-DF2 single point (77 atoms): 86 s on 8 vCPUs (AMD EPYC).", "run in the DFT code that needed more memory: 50 s on 8 vCPUs (AMD EPYC)."]}